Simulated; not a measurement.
{"reaction": "[Ga(H₂O)₆]³⁺ + H₂PO₄⁻ ⇌ [Ga(H₂PO₄)(H₂O)₅]²⁺ + H₂O", "what": "Binding of H₂PO₄⁻, to give Ga(III) with 1 × phosphate, at a net charge of +2", "ligand": {"name": "phosphate", "as_a_neutral_molecule": "H₃PO₄", "SMILES_without_its_movable_protons,_and_with_its_donors_numbered": "[O-:1]P([O-:2])([O-:3])=[O:4]"}, "about": "An equilibrium in water at 25 °C and infinite dilution, of the sort that decides what wet etches, cleans and polishes dissolve and keep in solution. A complex here has one central atom, and is given in its lowest form found, with whatever number of bound waters that has. Ions and ligands are crossed to fill series, so many of these species would really precipitate, polymerise or react further, or form too slowly to be seen, and none of that is considered.", "series": ["Binding of H₂PO₄⁻, to give M(III) with 1 × phosphate, at a net charge of +2", "Binding of L, with a charge of −1, to give Ga(III) with 1 × L, at a net charge of +2", "Binding of H₂PO₄⁻, to give Ga(III) with n × phosphate, at a net charge of +3 − n"], "method": {"solvent": "There are two models of the water, both inside a continuum. The fuller one gives each solute 12 explicit outer waters, beyond any that are bound to its centre. The other has no outer waters. The continuum has no hydrogen bonds, and hydrates small or highly charged ions too weakly, so without outer waters a reaction that neutralises charge is often too favourable by many powers of ten.", "structures": "The learned potential OrbMol-v2, with a cheap continuum and corrections from DFT, searched the number of bound waters, the donors, the protons' places, the shape and the conformation. The lowest forms were then relaxed in B3LYP-D4 by PySCF, in C-PCM water with SMD's radii, with def2-SVP on H to F, def2-TZVP on heavier atoms (less the main groups' f functions), and diffuse functions on N, chalcogens and halogens. They were ranked by their free energy in ωB97M-V, the main method, less 8 kJ/mol for each bound water, which is our estimate of its gain from outer waters. The lowest was given outer waters, as were any close second and any likely form with one or two more bound waters, which may last only among outer ones. The lowest of those was then taken, by that method and the potential's vibrations, or by DFT's own where those were in doubt. It's used in every method. The model with no outer waters uses the form from which that cluster was begun, which needn't be its own lowest. Except under its clusters, a species is described below as it is with no outer waters.", "outer_waters": "The learned potential searched about 250 arrangements of the outer waters on that form, and B3LYP-D4 relaxed the whole of the likeliest cluster in which the solute keeps its protons and ligands. Its vibrations are from one-sided differences of DFT's forces, less the potential's estimate of their anharmonic error. A solute X has the chemical potential of X(H₂O)₁₂, less that of (H₂O)₁₂ at a twelfth of the liquid's concentration. One minimum so stands for the liquid's many arrangements. Bound waters may come off as it relaxes, which leaves more than 12 outer ones, and those further ones are subtracted at water's own chemical potential. The solute's conformation isn't searched again among the waters, so it may keep an inner hydrogen bond that they would really open. A free ligand, or an ion with only water's ligands, usually has the mean of two or three independent searches. Any CCSD(T) value with outer waters is ωB97M-V's, plus what CCSD(T) changes in the reaction without them, in which each proton is for this counted as H₃O⁺ less H₂O. There is none if a species has another form among the waters.", "free_energies": "All methods share the terms for nuclear motion: a rigid rotor with B3LYP-D4's unscaled harmonic vibrations, from differences of its forces, with Grimme's free-rotor entropy for modes under about 100 cm⁻¹. Small imaginary wavenumbers, which waters' nearly free turns often give, count as real. The terms include the spin's multiplicity and the symmetry number, which for a complex and its clusters is that of its donors on the nearest ideal polyhedron, halved if it's chiral and its ligand isn't. A linear complex has the whole molecule's, if that is larger. Other forms, conformers and orbital degeneracy aren't counted. Solutes are at 1 mol/L, and water is the pure liquid.", "energies": "Final energies are single points by PySCF, in the def2-TZVPD basis with density fitting, in SMD's continuum of water at 25 °C, with SMD18's radii for Br and I and at least 2 Å for each metal. Elements past Kr have def2's scalar-relativistic core potentials, and there is no other relativity, no spin–orbit coupling and no counterpoise correction. The second continuum is C-PCM, with 1.2 times the van der Waals radii (1.32 Å for H, and at least 2.4 Å for metals) and no surface tensions. The values in a vacuum are on the same structures. There most ions with two or more negative charges don't bind their last electrons, which only the basis holds in. CCSD(T) is a composite estimate of its basis limit in a vacuum, with ωB97M-V's solvation energy added: Hartree–Fock in quadruple zeta, MP2's correlation extrapolated from triple and quadruple zeta (both by PySCF), and Psi4's DLPNO-CCSD(T) less its local MP2 in triple zeta, with its normal cut-offs, but for a tight one on pairs and looser ones on triples. The bases are jun-cc-pV(n+d)Z for H, B to F and Al to Cl, cc-pwCVnZ for the d block, and aug-cc-pwCVnZ less its highest diffuse shell for the heavier p block, with core potentials from Cu on. The d block's outer cores and the heavier p block's d shells are correlated, and other cores are frozen. On 14 small reactions of ours, the local approximation was 0.014 eV (0.6% of their mean size) from canonical CCSD(T) on average, and at most 0.04 eV (3%), and bound every complex a little too weakly.", "water": "With outer waters, a water molecule's chemical potential is the step from (H₂O)₁₂ to (H₂O)₁₃, by the means of about 16 searches of each. Without them, it's that of one molecule in the continuum, at 55.34 mol/L.", "properties": "Charges, spins and Wiberg's bond orders are of ωB97M-V's orbitals in SMD, in intrinsic atomic orbitals that are built on the free atoms' Hartree–Fock orbitals. The frontier levels are that calculation's too, where the lowest empty one is often a diffuse state, and the dipole is about the centre of mass.", "tests": "Of 464 species that were searched again with twice the starts, 13 came out over 14 kJ/mol lower with outer waters, which is 2.5 powers of ten in a constant, and 13 as much higher. The largest fall was 25 kJ/mol. Of 925 searches of outer waters on ions that had several, 1 ended over 25 kJ/mol above their middle one, or the lower of two. Such a stray is left out, but wouldn't be noticed in a complex with a ligand, which nearly always has only one. In 189 reactions with no outer waters, ωB97M-V/def2-QZVPPD was 2.9 kJ/mol from the main method on average (4.2% of their free energies' mean size). In 189 reactions with no outer waters, ωB97M-V by Psi4 was 0.9 kJ/mol from the main method on average (1.3% of their free energies' mean size).", "runs": "The runs below include those on rival forms, whose warnings needn't apply to the forms that are used."}, "results": [{"model": "with 12 outer waters", "equation": "[Ga(H₂O)₆]³⁺ + H₂PO₄⁻ ⇌ [Ga(H₂PO₄)(H₂O)₅]²⁺ + H₂O", "known_error": "Against 553 binding constants that were measured, or follow from measured constants, ωB97M-V's values with 12 outer waters were 2.5 powers of ten off on average (50% of their mean size), with a mean error of +1.8. The other methods' average misses were: PBE0-D3(BJ) 3.3, r²SCAN-D4 2.9, CCSD(T) 2.5 (on 131). Between like-charged cases that differ only in the ion or the ligand, the 2741 changes were off by 67% of their measured mean size, and 92% of the 1754 of a power of ten or more had the right sign. Within one oxidation state, the 2708 changes were off by 67% of their measured mean size, and 92% of the 1736 of a power of ten or more had the right sign. The check of ωB97M-V, whose marks were 2 powers of ten, 50% and 85%, was missed. For the 270 with a ligand that we class, like this one, as binding by one donor, the mean error was +0.3, with a standard deviation of 1.9. For the 51 with this case's charges, the mean error was +0.3, with a standard deviation of 2.1. For the 7 with this ion, the mean error was +3.3, with a standard deviation of 3.2. For the 30 with this ligand, the mean error was −0.5, with a standard deviation of 2.0.", "scatter": "Independent searches of one solute's outer waters scatter by about 6 kJ/mol, which here is a standard deviation of about 1.3 in the value.", "log₁₀ K of binding": {"ωB97M-V": 3.1, "PBE0-D3(BJ)": 3.8, "r²SCAN-D4": 2.5, "CCSD(T)": 3.7}, "agreement": "The 4 methods agree in sign, and span 1.3, or 42% of ωB97M-V's value. They share the structures and the model of the water, whose errors aren't in that spread."}, {"model": "with no outer waters", "equation": "[Ga(H₂O)₆]³⁺ + H₂PO₄⁻ ⇌ [Ga(H₂PO₄)(H₂O)₅]²⁺ + H₂O", "known_error": "Against 553 binding constants that were measured, or follow from measured constants, ωB97M-V's values with no outer waters were 9.3 powers of ten off on average (185% of their mean size), with a mean error of +9.3. The other methods' average misses were: PBE0-D3(BJ) 10.0, r²SCAN-D4 10.1, LC-ωPBE-D3(BJ) 10.4, CCSD(T) 9.1 (on 188). Between like-charged cases that differ only in the ion or the ligand, the 2741 changes were off by 121% of their measured mean size, and 93% of the 1754 of a power of ten or more had the right sign. Within one oxidation state, the 2708 changes were off by 120% of their measured mean size, and 93% of the 1736 of a power of ten or more had the right sign. The check of ωB97M-V, whose marks were 2 powers of ten, 50% and 85%, was missed. For the 270 with a ligand that we class, like this one, as binding by one donor, the mean error was +6.9, with a standard deviation of 5.1. For the 51 with this case's charges, the mean error was +10.5, with a standard deviation of 5.4. For the 7 with this ion, the mean error was +16.2, with a standard deviation of 8.6. For the 30 with this ligand, the mean error was +6.5, with a standard deviation of 3.8.", "log₁₀ K of binding": {"ωB97M-V": 11.2, "PBE0-D3(BJ)": 11.9, "r²SCAN-D4": 11.8, "LC-ωPBE-D3(BJ)": 11.6, "CCSD(T)": 11.9}, "agreement": "The 5 methods agree in sign, and span 0.7, or 6% of ωB97M-V's value. They share the structures and the model of the water, whose errors aren't in that spread.", "in_another_continuum": {"ωB97M-V in C-PCM": 19.2}}], "free_energy's_parts_kJ_per_mol": {"ωB97M-V energy in a vacuum": -1297.0, "ωB97M-V SMD solvation": 1217.4, "B3LYP-D4 nuclear motion, with spin and symmetry": 15.4, "total with no outer waters": -64.2, "ωB97M-V change to the model with outer waters": 46.4, "total with 12 outer waters": -17.8}, "species": [{"species": "[Ga(H₂O)₆]³⁺", "spin": "singlet", "coordination_number": 6, "shape": "octahedral", "bonds_to_the_centre": [{"donor": "H₂O", "B3LYP-D4_lengths_Å": [1.991, 1.992, 1.993, 1.997, 1.997, 1.997], "ωB97M-V_bond_orders": [0.4, 0.4, 0.4, 0.41, 0.41, 0.41]}], "ωB97M-V_charges_e": {"Ga": 1.45, "H₂O, on average": 0.26}, "most_positive_proton": {"on": "O", "ωB97M-V_charge_e": 0.459, "B3LYP-D4_bond_length_Å": 0.974}, "ωB97M-V_levels_eV": {"highest filled": -13.334, "lowest empty": 0.024}, "ωB97M-V_dipole_D": 5.44, "ωB97M-V_SMD_solvation_energy_kJ_per_mol": -2002.0, "CCSD_T1_diagnostic": 0.0099, "B3LYP-D4_zero_point_energy_kJ_per_mol": 399.4, "symmetry_number": 24, "searched": {"relaxations by the learned potential": 264, "constitutions ranked by DFT": 7, "forms that DFT began to relax": 4}, "its_clusters_with_outer_waters": [{"hydrogen_bonds_given_to_the_outer_waters": 12, "hydrogen_bonds_taken_from_them": 1, "ωB97M-V_charge_on_them_e": 1.03, "B3LYP-D4_bonds_to_the_centre_Å": {"H₂O": [1.981, 1.985, 1.989, 1.994, 2.031, 2.034]}, "ωB97M-V_chemical_potential_less_that_with_no_outer_waters_kJ_per_mol": -91.6}, {"hydrogen_bonds_given_to_the_outer_waters": 12, "hydrogen_bonds_taken_from_them": 2, "ωB97M-V_charge_on_them_e": 1.04, "B3LYP-D4_bonds_to_the_centre_Å": {"H₂O": [1.981, 1.982, 1.991, 1.997, 2.013, 2.026]}, "ωB97M-V_chemical_potential_less_that_with_no_outer_waters_kJ_per_mol": -92.7}, {"hydrogen_bonds_given_to_the_outer_waters": 12, "hydrogen_bonds_taken_from_them": 1, "ωB97M-V_charge_on_them_e": 1.04, "B3LYP-D4_bonds_to_the_centre_Å": {"H₂O": [1.988, 1.988, 1.991, 1.993, 2.008, 2.031]}, "ωB97M-V_chemical_potential_less_that_with_no_outer_waters_kJ_per_mol": -103.5}]}, {"species": "H₂PO₄⁻", "spin": "singlet", "the_ligands'_movable_protons_are_on": {"phosphoryl O": 2}, "most_positive_proton": {"on": "O", "ωB97M-V_charge_e": 0.425, "B3LYP-D4_bond_length_Å": 0.972}, "ωB97M-V_most_negative_donor's_charge_e": -1.15, "ωB97M-V_levels_eV": {"highest filled": -10.237, "lowest empty": 0.925}, "ωB97M-V_dipole_D": 7.3, "ωB97M-V_SMD_solvation_energy_kJ_per_mol": -314.3, "CCSD_T1_diagnostic": 0.0139, "B3LYP-D4_zero_point_energy_kJ_per_mol": 95.9, "symmetry_number": 1, "searched": {"relaxations by the learned potential": 176, "constitutions ranked by DFT": 1, "forms that DFT began to relax": 2}, "its_clusters_with_outer_waters": [{"hydrogen_bonds_given_to_the_outer_waters": 2, "hydrogen_bonds_taken_from_them": 7, "ωB97M-V_charge_on_them_e": -0.21, "ωB97M-V_chemical_potential_less_that_with_no_outer_waters_kJ_per_mol": -25.5}, {"hydrogen_bonds_given_to_the_outer_waters": 2, "hydrogen_bonds_taken_from_them": 8, "ωB97M-V_charge_on_them_e": -0.24, "ωB97M-V_chemical_potential_less_that_with_no_outer_waters_kJ_per_mol": -30.9}, {"hydrogen_bonds_given_to_the_outer_waters": 2, "hydrogen_bonds_taken_from_them": 6, "ωB97M-V_charge_on_them_e": -0.21, "ωB97M-V_chemical_potential_less_that_with_no_outer_waters_kJ_per_mol": -27.9}]}, {"species": "[Ga(H₂PO₄)(H₂O)₅]²⁺", "spin": "singlet", "coordination_number": 6, "shape": "octahedral", "opposite_each_other": ["H₂O and H₂O", "H₂O and H₂O", "H₂O and phosphoryl O of H₂PO₄"], "bonds_to_the_centre": [{"donor": "phosphoryl O of H₂PO₄", "B3LYP-D4_lengths_Å": [1.91], "ωB97M-V_bond_orders": [0.51]}, {"donor": "H₂O", "B3LYP-D4_lengths_Å": [1.988, 2.011, 2.016, 2.024, 2.031], "ωB97M-V_bond_orders": [0.42, 0.39, 0.38, 0.38, 0.38]}], "ωB97M-V_charges_e": {"Ga": 1.4, "H₂PO₄": -0.54, "H₂O, on average": 0.23}, "the_ligands'_movable_protons_are_on": {"phosphoryl O": 2}, "most_positive_proton": {"on": "O", "ωB97M-V_charge_e": 0.455, "B3LYP-D4_bond_length_Å": 0.974}, "ωB97M-V_levels_eV": {"highest filled": -11.264, "lowest empty": 0.167}, "ωB97M-V_dipole_D": 25.26, "ωB97M-V_SMD_solvation_energy_kJ_per_mol": -1068.1, "CCSD_T1_diagnostic": 0.0117, "B3LYP-D4_zero_point_energy_kJ_per_mol": 433.7, "symmetry_number": 4, "searched": {"relaxations by the learned potential": 660, "constitutions ranked by DFT": 37, "forms that DFT began to relax": 9}, "B3LYP-D4_harmonic_wavenumbers_cm⁻¹": "29i 43 56 77 83 113 135 142 146 172 183 187 198 200 218 227 249 257 300 333 357 368 394 406 413 417 451 469 476 483 492 503 515 555 716 725 728 744 750 861 887 987 1002 1025 1059 1170 1583 1586 1593 1596 1600 2976 3714 3715 3718 3722 3735 3740 3765 3788 3788 3789 3792", "B3LYP-D4_atoms_Å": "Ga 0.000 0.000 0.000; O -0.376 1.672 -0.843; P 0.539 2.803 -1.326; O 1.970 2.407 -1.473; O 0.011 3.346 -2.713; O 0.319 4.062 -0.380; O -0.575 -1.042 -1.627; O 0.621 0.919 1.701; O -1.907 -0.034 0.637; O 0.321 -1.761 0.943; O 1.869 -0.061 -0.675; H 1.441 0.589 2.108; H -2.098 -0.498 1.472; H 2.124 0.859 -1.009; H -1.399 -1.554 -1.548; H -0.145 -2.538 0.587; H -0.920 3.630 -2.735; H -0.035 0.994 2.417; H 0.092 -1.639 -2.011; H 2.547 -0.351 -0.041; H -2.353 0.830 0.680; H 0.493 3.900 0.564; H 0.190 -1.771 1.908", "its_clusters_with_outer_waters": [{"hydrogen_bonds_given_to_the_outer_waters": 10, "hydrogen_bonds_taken_from_them": 2, "ωB97M-V_charge_on_them_e": 0.84, "B3LYP-D4_bonds_to_the_centre_Å": {"phosphoryl O of H₂PO₄": [1.938], "H₂O": [1.996, 1.999, 2.002, 2.017, 2.023]}, "ωB97M-V_chemical_potential_less_that_with_no_outer_waters_kJ_per_mol": -86.6}], "the_first_cluster's_B3LYP-D4_atoms_Å": "Ga 0.000 0.000 0.000; O 0.053 1.484 -1.245; P 1.175 2.372 -1.775; O 2.556 1.906 -1.422; O 1.028 2.549 -3.317; O 0.900 3.863 -1.234; O -0.728 -1.130 -1.512; O 0.657 1.126 1.515; O -1.837 0.527 0.576; O -0.036 -1.620 1.201; O 1.870 -0.521 -0.489; H 1.586 1.055 1.876; H -2.441 -0.203 0.879; H 2.349 0.281 -0.825; H -1.356 -0.613 -2.105; H -0.569 -2.362 0.819; H 0.058 2.570 -3.687; H 0.044 1.285 2.276; H -1.223 -1.924 -1.195; H 2.429 -0.924 0.244; H -2.356 1.120 -0.039; H 0.998 3.956 -0.270; H -0.437 -1.454 2.102; O 3.152 1.069 2.431; H 3.586 1.738 1.831; H 3.284 1.384 3.338; O -3.234 2.061 -1.071; H -4.142 2.268 -0.803; H -2.814 2.919 -1.331; O -1.369 2.614 -4.151; H -1.722 3.269 -3.508; H -1.746 1.750 -3.854; O -4.190 -1.157 -4.453; H -4.958 -0.645 -4.753; H -4.571 -1.902 -3.963; O 3.401 -1.453 1.445; H 2.935 -2.092 2.006; H 3.403 -0.608 1.957; O -1.013 1.515 3.616; H -1.815 2.017 3.396; H -0.635 1.959 4.392; O -1.914 4.280 -1.966; H -2.286 5.175 -1.934; H -0.999 4.354 -1.632; O -2.372 0.305 -3.008; H -2.848 0.855 -2.344; H -3.060 -0.205 -3.499; O -3.288 -1.508 1.587; H -2.771 -1.506 2.426; H -4.218 -1.394 1.835; O -1.335 -1.201 3.488; H -1.247 -0.240 3.693; H -1.111 -1.681 4.299; O 4.065 2.827 0.634; H 3.540 2.534 -0.152; H 4.993 2.745 0.367; O -1.872 -3.129 -0.087; H -2.050 -4.076 -0.180; H -2.587 -2.745 0.472"}], "run_times": ["a search by a learned potential (OrbMol-v2, with a cheap continuum), with single points by B3LYP-D4 in C-PCM water in PySCF, 3 runs (3 to 22 atoms): 18 to 231 s each on 8 vCPUs (AMD EPYC).", "relaxation of the likeliest forms by B3LYP-D4 in C-PCM water, in PySCF, 2 runs (19 to 23 atoms): 287 to 1,006 s each on 8 vCPUs (AMD EPYC).", "a search by a learned potential (OrbMol-v2, with a cheap continuum), with single points and forces by B3LYP-D4 in C-PCM water in PySCF (22 atoms): 124 s on 8 vCPUs (Intel Xeon).", "relaxation of the likeliest forms by B3LYP-D4 in C-PCM water, in PySCF, 2 runs (3 to 7 atoms): 17 to 50 s each on 4 vCPUs (AMD EPYC).", "vibrations by B3LYP-D4 in C-PCM water, in PySCF, 2 runs (3 to 7 atoms): 5 to 67 s each on 4 vCPUs (AMD EPYC).", "def2-TZVPD single points in PySCF, in four functionals in SMD water, and in ωB97M-V also in C-PCM and a vacuum, 9 runs (3 to 23 atoms): 11 to 788 s each on 4 vCPUs (AMD EPYC, Intel Xeon).", "vibrations by B3LYP-D4 in C-PCM water, in PySCF, 2 runs (19 to 23 atoms): 291 to 728 s each on 16 vCPUs (AMD EPYC, Intel Xeon).", "a search of outer waters by a learned potential (OrbMol-v2, with a cheap continuum), 7 runs (43 to 59 atoms): 651 to 1,483 s each on 32 vCPUs (AMD EPYC, Intel Xeon).", "relaxation with outer waters by B3LYP-D4 in C-PCM water, in PySCF, 7 runs (43 to 59 atoms): 320 to 1,676 s each on 16 vCPUs (AMD EPYC, Intel Xeon).", "vibrations with outer waters by B3LYP-D4 in C-PCM water, in PySCF, 12 runs (43 to 59 atoms): 1,238 to 2,659 s each on 32 vCPUs (AMD EPYC, Intel Xeon).", "def2-TZVPD single points in PySCF, in three functionals in SMD water, 6 runs (43 to 55 atoms): 411 to 1,044 s each on 16 vCPUs (AMD EPYC).", "a search by a learned potential (OrbMol-v2, with a cheap continuum), with single points by B3LYP-D4 in C-PCM water in PySCF (23 atoms): 231 s on 16 vCPUs (AMD EPYC).", "a search by a learned potential (OrbMol-v2, with a cheap continuum), with single points and forces by B3LYP-D4 in C-PCM water in PySCF, 2 runs (23 to 26 atoms): 319 to 379 s each on 16 vCPUs (AMD EPYC).", "def2-TZVPD single points in PySCF, in three functionals in SMD water (59 atoms): 928 s on 32 vCPUs (Intel Xeon)."]}